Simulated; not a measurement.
{"material": "amorphous SiO₂/largely crystalline HfO₂ with an oxide layer of 75% Dy and 25% Y", "family": "dipole layers between amorphous silica and largely crystalline hafnia", "design": {"dopant": "Y", "codopant": "Dy", "share": 75}, "added_cations_1e14_per_cm2": {"Dy": 5.44, "Y": 1.81}, "method": "Learned potentials made this structure. NEP89 quenched the two films, and PET-MAD relaxed them, and then, with every mass set to 25 u, melted the middle of the stack at 5000 K, held it at 3200 K for 4.5 ps, cooled it to 1400 K in 9 ps and then to 100 K, and relaxed it. r²SCAN in our DFT code at 500 eV (PAW, Γ point, dipole correction) then relaxed it for up to 12 steps, towards 0.12 eV/Å. Atoms tagged 0 stayed where the potentials put them, and those tagged 2 moved as one body. The undoped stacks' and crystalline oxides' values were calculated beforehand in our DFT code, with the same PAW files. A threshold shift is the vacuum step of a blank, which is the same stack with a layer of HfO₂, less this stack's. The learned potential is poor for open 4f shells, so it melted Y in place of Dy, and only the DFT relaxation tells the two apart. There Dy is trivalent, with its 4f electrons held in the core, so their levels are left out of the gap.", "check_against_measurements": "This method missed its check: for six elements, differences between mean shifts were 0.32 V off, where 0.25 was allowed and predicting no change gives 0.44. That supports a large change's direction, and not its size. The other quantities are unchecked. Measured with Dy alone, in other stacks: about −0.25 V from a 1 nm cap, of which an unknown share reached the interface (Van Elshocht et al., Journal of Vacuum Science and Technology B 27, 209, 2009). Measured with Y alone, in other stacks: −0.14 V for 0.1 nm of its oxide, and −0.22 V for 0.7 nm (Zheng et al., IEEE Transactions on Electron Devices, 2022).", "limits": "There is no silicon channel, gate metal or fixed charge, and the layer was put at the interface by hand. The potentials have no explicit long-range electrostatics. PET-MAD's energies favour large dipoles more than r²SCAN's do, so it probably exaggerates differences between layers. The slab's free faces can set its gap. The melt's height is fixed by an assumed volume for each oxide, which the added thickness mostly repeats.", "note": "This is one small glass. Its step scatters from glass to glass by 0.6 to 1.2 V, depending on the layer, so only the mean of many is a prediction. A state's shares are as our DFT code divides it among the atoms, and another division would give other shares.", "caution": "Some of these results are doubtful; see the notes after them.", "zero_of_the_shifts": "The blank only adds HfO₂ to HfO₂, which should shift nothing, yet its vacuum step lies 0.26 ± 0.05 V from that of the stack with no layer, for an unknown cause. So the zero of these shifts is unsure by about that much, and those from the blank were mostly more negative than the measured ones.", "threshold_shift_of_all_cells_V": {"mean": -0.321, "standard_error": 0.068, "cells": 128, "mean_from_the_stack_with_no_layer": -0.056}, "r2SCAN": {"vacuum_step_hafnia_less_silica_eV": -0.561, "slab_gap_eV": 4.428, "highest_filled_state_shares": {"O": 0.95, "Si": 0.0, "Hf": 0.05, "Dy": 0.0, "Y": 0.0}, "lowest_empty_state_shares": {"O": 0.47, "Si": 0.01, "Hf": 0.49, "Dy": 0.02, "Y": 0.01}, "threshold_shift_V": -0.805, "largest_force_left_eV_per_angstrom": 0.28, "dopants": {"Dy": {"effective_coordination_number": 5.57, "oxygen_bond_angstrom": 2.262, "share_of_its_oxygens_on_Si": 0.42, "share_of_its_oxygens_on_Hf": 0.54}, "Y": {"effective_coordination_number": 4.68, "oxygen_bond_angstrom": 2.213, "share_of_its_oxygens_on_Si": 0.6, "share_of_its_oxygens_on_Hf": 0.6}}, "Si_O_Si_bridges": 40, "oxygens_on_one_Si": 16, "O_O_bonds": 0}, "structure_from_the_learned_potentials": {"cell_angstrom": [10.5, 10.5, 29.0], "elements": "O O O O O Si Si O Si Si Si Si O O O O O O Si O O O Si O Si Si O Si Si O O O O O O Si O O O O Si O O O O Si Si Si O O O Si Si Si O O O O O O O Si O O O Si O O Si Si O O Hf O O O Hf Hf O O O O Hf O O Hf O O Hf O Hf O O O Hf O O O O O Hf Hf O O O O O O O Hf O O O O O O O Hf Hf Hf Hf O O O O O Hf O O Hf Hf O O Hf Hf O O Hf Hf O Hf Hf O O Dy O Y Dy Dy Dy O O Y O O Dy O O O Dy O O O O", "tags": "00011101110100101100001110110011101000110001010010101100001001111000111112211211212111211122221112222112222221121112112221112222221211211211122111111111111111111111", "positions_angstrom": [[0.65, 7.372, 8.569], [7.923, 1.244, 8.798], [8.606, 9.774, 5.785], [10.424, 3.654, 14.955], [3.078, 9.765, 10.326], [7.717, 6.802, 9.965], [7.054, 9.508, 6.227], [6.462, 7.409, 10.794], [8.113, 2.856, 9.203], [6.044, 6.814, 12.255], [3.577, 5.791, 7.16], [4.059, 8.866, 13.154], [9.646, 9.429, 8.092], [1.666, 3.479, 5.233], [8.962, 7.823, 10.092], [0.365, 2.667, 7.331], [7.097, 7.197, 13.399], [2.051, 3.474, 10.156], [6.63, 6.561, 6.963], [2.725, 1.775, 6.854], [2.504, 6.864, 6.56], [7.392, 6.573, 8.407], [2.323, 2.354, 11.285], [1.23, 1.092, 11.279], [5.731, 3.801, 11.221], [6.426, 0.661, 8.535], [5.609, 0.301, 9.864], [9.217, 4.399, 11.351], [10.016, 9.482, 6.524], [9.395, 3.806, 5.46], [9.398, 3.278, 10.107], [8.68, 3.532, 12.618], [4.77, 10.014, 12.236], [0.58, 0.2, 6.341], [6.835, 3.174, 10.197], [1.262, 1.297, 7.344], [8.175, 3.65, 7.773], [7.003, 2.709, 5.534], [5.832, 5.216, 12.1], [2.832, 5.728, 11.321], [0.353, 3.848, 6.184], [1.536, 0.612, 8.772], [5.041, 6.431, 7.251], [2.206, 2.888, 12.784], [3.737, 4.37, 6.414], [4.925, 5.174, 16.678], [5.783, 1.675, 5.843], [3.136, 2.977, 5.849], [5.466, 2.875, 12.533], [4.432, 2.27, 5.116], [2.412, 8.888, 13.202], [7.929, 3.869, 6.186], [3.056, 4.776, 10.052], [1.589, 10.399, 10.198], [6.676, 9.743, 7.8], [6.801, 7.912, 6.058], [5.627, 1.62, 7.477], [6.175, 0.134, 5.401], [4.59, 7.418, 12.686], [0.434, 5.36, 6.801], [0.163, 8.031, 6.108], [10.159, 8.446, 9.259], [0.525, 9.209, 10.409], [4.545, 4.145, 10.171], [5.993, 6.138, 17.419], [0.928, 6.899, 7.014], [2.892, 5.455, 8.591], [7.207, 5.324, 6.076], [4.347, 0.172, 10.83], [9.237, 4.325, 15.829], [3.726, 1.646, 10.94], [3.51, 5.98, 16.911], [10.487, 2.804, 18.578], [1.605, 0.206, 21.871], [10.349, 8.311, 23.882], [5.226, 4.912, 15.119], [7.999, 7.419, 15.137], [3.352, 1.623, 22.355], [10.419, 6.714, 20.249], [10.356, 1.475, 20.21], [6.854, 0.253, 23.826], [9.342, 9.572, 17.854], [10.35, 6.871, 22.358], [10.238, 9.448, 20.178], [3.372, 0.734, 16.093], [8.602, 5.457, 19.782], [5.101, 7.986, 22.068], [1.866, 8.982, 18.939], [1.515, 0.2, 19.806], [4.797, 8.833, 18.37], [5.102, 9.459, 23.456], [8.613, 5.458, 21.872], [3.352, 0.254, 23.828], [8.598, 7.984, 22.07], [2.247, 9.864, 15.154], [3.379, 0.937, 20.19], [10.493, 5.268, 11.758], [6.848, 8.312, 23.884], [5.101, 2.737, 22.064], [6.853, 5.502, 23.827], [5.102, 4.209, 23.455], [1.533, 5.387, 19.737], [4.862, 3.717, 17.46], [10.354, 5.502, 23.832], [3.352, 5.504, 23.829], [3.352, 8.314, 23.882], [8.613, 0.206, 21.872], [1.604, 5.456, 21.872], [10.354, 0.252, 23.829], [10.404, 8.1, 18.68], [7.025, 9.459, 19.439], [8.602, 2.735, 22.069], [3.126, 6.652, 19.953], [2.181, 8.459, 16.444], [0.659, 0.526, 14.988], [1.601, 7.984, 22.071], [6.99, 8.558, 16.476], [3.131, 7.626, 18.11], [3.35, 6.874, 22.357], [6.849, 6.873, 22.358], [1.602, 9.459, 23.457], [2.782, 3.441, 15.713], [5.036, 1.185, 18.069], [6.97, 6.691, 20.2], [5.106, 0.21, 21.871], [10.354, 3.062, 23.879], [8.602, 9.458, 23.457], [6.85, 3.063, 23.881], [1.604, 2.734, 22.068], [1.604, 4.208, 23.456], [8.69, 0.17, 19.589], [3.354, 3.062, 23.881], [9.324, 8.696, 14.826], [6.777, 7.667, 18.435], [6.851, 1.625, 22.356], [8.695, 6.94, 18.266], [1.48, 1.409, 18.132], [8.605, 4.208, 23.456], [5.288, 0.126, 19.753], [6.858, 1.361, 20.13], [3.222, 2.382, 17.308], [10.353, 1.621, 22.355], [5.103, 5.459, 21.87], [1.966, 3.873, 18.393], [3.674, 4.339, 13.727], [9.23, 5.893, 15.438], [1.369, 6.722, 12.468], [6.852, 2.605, 17.724], [5.373, 10.145, 16.383], [9.034, 0.088, 15.822], [4.38, 9.254, 14.679], [2.106, 5.777, 14.179], [1.478, 5.162, 16.186], [8.897, 1.581, 18.006], [8.125, 5.438, 10.693], [7.166, 2.515, 13.993], [1.2, 6.545, 18.046], [7.803, 3.617, 15.832], [10.351, 4.191, 19.997], [0.072, 2.126, 13.478], [8.744, 1.146, 13.906], [6.836, 1.088, 15.845], [9.974, 4.291, 17.289], [7.733, 3.965, 19.05]]}, "structure_after_r2SCAN": {"cell_angstrom": [10.5, 10.5, 29.0], "elements": "O O O O O Si Si O Si Si Si Si O O O O O O Si O O O Si O Si Si O Si Si O O O O O O Si O O O O Si O O O O Si Si Si O O O Si Si Si O O O O O O O Si O O O Si O O Si Si O O Hf O O O Hf Hf O O O O Hf O O Hf O O Hf O Hf O O O Hf O O O O O Hf Hf O O O O O O O Hf O O O O O O O Hf Hf Hf Hf O O O O O Hf O O Hf Hf O O Hf Hf O O Hf Hf O Hf Hf O O Dy O Y Dy Dy Dy O O Y O O Dy O O O Dy O O O O", "tags": "00011101110100101100001110110011101000110001010010101100001001111000111112211211212111211122221112222112222221121112112221112222221211211211122111111111111111111111", "positions_angstrom": [[0.65, 7.372, 8.569], [7.923, 1.244, 8.798], [8.606, 9.774, 5.785], [10.667, 3.644, 15.198], [3.109, 9.755, 10.315], [7.716, 6.854, 9.949], [7.054, 9.508, 6.227], [6.437, 7.471, 10.727], [8.156, 2.85, 9.189], [6.021, 6.828, 12.163], [3.577, 5.791, 7.16], [4.054, 8.83, 13.158], [9.646, 9.429, 8.092], [1.666, 3.479, 5.233], [8.943, 7.884, 10.086], [0.365, 2.667, 7.331], [7.085, 7.158, 13.299], [2.08, 3.402, 10.062], [6.63, 6.561, 6.963], [2.725, 1.775, 6.854], [2.504, 6.864, 6.56], [7.392, 6.573, 8.407], [2.349, 2.337, 11.247], [1.261, 1.082, 11.275], [5.748, 3.795, 11.105], [6.426, 0.661, 8.535], [5.63, 0.292, 9.874], [9.315, 4.52, 11.262], [10.016, 9.482, 6.524], [9.395, 3.806, 5.46], [9.43, 3.313, 10.089], [8.891, 3.789, 12.64], [4.802, 9.976, 12.259], [0.58, 0.2, 6.341], [6.884, 3.185, 10.145], [1.262, 1.297, 7.344], [8.175, 3.65, 7.773], [7.003, 2.709, 5.534], [5.785, 5.25, 11.909], [2.943, 5.615, 11.298], [0.353, 3.848, 6.184], [1.536, 0.612, 8.772], [5.041, 6.431, 7.251], [2.243, 2.986, 12.692], [3.737, 4.37, 6.414], [5.347, 5.339, 16.249], [5.783, 1.675, 5.843], [3.136, 2.977, 5.849], [5.522, 2.914, 12.437], [4.432, 2.27, 5.116], [2.418, 8.942, 13.138], [7.929, 3.869, 6.186], [3.086, 4.697, 9.995], [1.619, 10.395, 10.198], [6.676, 9.743, 7.8], [6.801, 7.912, 6.058], [5.627, 1.62, 7.477], [6.175, 0.134, 5.401], [4.554, 7.389, 12.624], [0.434, 5.36, 6.801], [0.163, 8.031, 6.108], [10.168, 8.455, 9.259], [0.574, 9.185, 10.397], [4.571, 4.047, 10.024], [6.553, 6.368, 16.714], [0.928, 6.899, 7.014], [2.892, 5.455, 8.591], [7.207, 5.324, 6.076], [4.379, 0.146, 10.852], [9.439, 4.525, 15.832], [3.759, 1.615, 10.98], [3.964, 6.222, 16.488], [10.819, 2.924, 18.25], [1.995, 0.366, 21.496], [10.74, 8.471, 23.506], [5.546, 4.873, 14.717], [8.131, 7.415, 14.947], [3.743, 1.782, 21.979], [10.834, 6.878, 19.834], [10.734, 1.622, 19.847], [7.244, 0.413, 23.451], [9.71, 9.812, 17.459], [10.741, 7.031, 21.982], [10.646, 9.604, 19.722], [3.52, 0.843, 15.806], [9.015, 5.602, 19.339], [5.491, 8.146, 21.692], [2.415, 9.093, 18.821], [1.917, 0.358, 19.46], [5.156, 8.946, 18.024], [5.492, 9.619, 23.081], [9.003, 5.617, 21.497], [3.742, 0.413, 23.452], [8.989, 8.143, 21.695], [2.228, 9.989, 15.063], [3.754, 1.172, 19.858], [10.606, 5.431, 11.477], [7.238, 8.472, 23.509], [5.492, 2.897, 21.689], [7.243, 5.662, 23.451], [5.492, 4.368, 23.08], [1.852, 5.495, 19.435], [5.195, 3.957, 17.155], [10.745, 5.662, 23.456], [3.742, 5.664, 23.454], [3.743, 8.473, 23.507], [9.003, 0.366, 21.497], [1.994, 5.616, 21.497], [10.744, 0.411, 23.454], [10.864, 8.327, 18.163], [7.39, 9.632, 19.054], [8.992, 2.894, 21.694], [3.567, 6.693, 19.585], [1.842, 8.707, 16.446], [0.691, 0.624, 14.781], [1.991, 8.144, 21.696], [7.341, 8.905, 16.142], [3.496, 7.698, 17.873], [3.74, 7.033, 21.981], [7.24, 7.033, 21.982], [1.992, 9.618, 23.082], [3.099, 3.591, 15.406], [5.264, 1.33, 17.757], [7.376, 6.884, 19.79], [5.497, 0.37, 21.496], [10.744, 3.222, 23.504], [8.992, 9.617, 23.081], [7.24, 3.223, 23.505], [1.995, 2.894, 21.692], [1.994, 4.368, 23.081], [9.072, 0.311, 19.206], [3.744, 3.222, 23.506], [9.382, 8.696, 14.369], [7.161, 7.857, 18.078], [7.241, 1.784, 21.981], [9.083, 7.216, 17.845], [1.82, 1.543, 17.787], [8.995, 4.368, 23.081], [5.629, 0.26, 19.42], [7.178, 1.508, 19.737], [3.544, 2.552, 16.998], [10.743, 1.781, 21.98], [5.493, 5.618, 21.495], [2.263, 4.007, 18.001], [3.811, 4.476, 13.436], [9.526, 5.987, 15.154], [1.467, 6.83, 12.287], [7.095, 2.759, 17.615], [5.539, 10.303, 16.094], [9.011, 0.058, 15.43], [4.349, 9.1, 14.705], [2.221, 5.905, 13.974], [1.772, 5.278, 15.961], [9.184, 1.815, 17.736], [8.136, 5.492, 10.668], [7.237, 2.804, 13.94], [1.643, 6.628, 17.745], [8.013, 3.818, 15.781], [10.725, 4.275, 19.728], [0.142, 2.33, 13.463], [8.791, 1.365, 13.687], [6.956, 1.292, 15.598], [10.049, 4.689, 17.348], [7.847, 4.202, 18.928]]}, "notes_on_the_results": {"known_limit": "Where our DFT code holds a lanthanide's 4f shell in the core, it uses pslibrary's PAW files with an added f projector. That projector was set by agreement with VASP, so a repeat in VASP isn't wholly independent. "}, "run_times": ["melt and quench of 2 cells with the learned potential PET-MAD, 64 runs (164 atoms): 2,912 to 4,964 s each on 4 vCPUs (AMD EPYC, Intel Xeon).", "r²SCAN relaxation in our DFT code, 128 runs (164 atoms): 131 to 1,145 s each on 16 vCPUs (AMD EPYC, Intel Xeon).", "HSE06 single point in our DFT code, 4 runs (164 atoms): 548 to 1,209 s each on 16 vCPUs (AMD EPYC, Intel Xeon)."]}